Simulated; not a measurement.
{"formula": "RbK3S2", "space_group": "P-4m2", "property": "refractive index and optical absorption", "method": {"name": "r²SCAN+rVV10 by independent particles, moved to HSE06's gap, without excitons, local fields, phonons or spin–orbit coupling", "program": "dft", "known_error": "In our tests on 54 crystals with direct gaps over 1.2 eV, it missed the refractive index measured below the gap by 3% on average, while Abbe numbers were about a quarter too high, and absorption near the edge was often only half the measured."}, "notes": ["The onsets share the error of HSE06's gap. In our tests on 150 semiconductors to which it gave 1 to 4 eV, HSE06 missed the measured gap by 0.3 eV on average, and was up to about 1 eV too narrow in ionic ones.", "The remaining notes are on the crystal's structure and ground state.", "The gap in r²SCAN+rVV10 is typically 20 to 30% too narrow, by our tests."], "values": {"refractive_index_at_long_wavelengths": 1.76, "electronic_permittivity": 3.1, "refractive_index_at_589_nm": 1.83, "birefringence_at_long_wavelengths": 0.001, "birefringence_at_589_nm": 0.001, "abbe_number": 14, "onset_of_direct_absorption_at_1_per_μm_eV": 3.52, "onset_above_band_gap_eV": 0.35, "onset_of_direct_absorption_at_10_per_μm_eV": 4.04, "direct_absorption_at_589_nm_per_μm": 0, "efficiency_of_an_ideal_solar_cell_0.5_μm_thick_by_direct_absorption_percent": 1.1}, "structure": {"cell": {"a": 5.27, "c": 7.453}, "sites": [["Rb", "1a", 0, 0, 0], ["K", "1b", 0.5, 0.5, 0], ["K", "1c", 0.5, 0.5, 0.5], ["K", "1d", 0, 0, 0.5], ["S", "2g", 0, 0.5, 0.2573]], "relaxed_in": "r²SCAN+rVV10", "starting_structure": "a calculated one from the Open Quantum Materials Database"}, "ground_state": {"method": "r²SCAN+rVV10", "program": "dft", "energy_above_hull_meV_per_atom": 17, "magnetic_order": "none"}, "notes_on_the_results": {"notes": ["Every transition is moved up by 0.68 eV, which makes the least direct gap 3.24 eV, as in HSE06. The band gap in HSE06 is 3.16 eV, and without phonons nothing is absorbed between the two.", "The transition across r²SCAN+rVV10's least direct gap, at Γ, is forbidden or nearly so: its Kane energy 2|p|²/m is under 0.01 eV. The first transition at that point whose mean Kane energy is 1 eV or more lies 0.27 eV higher.", "Up to 10 eV, the mean ε₂, smoothed by 0.1 eV, has peaks of 5.4 at 4.9 eV, 6.4 at 6.7 eV, 2.0 at 8.7 eV and 4.0 at 9.7 eV.", "Sunlight (AM1.5G) offers 1.2 mA/cm² above the band gap of 3.16 eV, of which a film 500 nm thick on a mirror, with no reflection at its front, absorbs 0.4 by direct transitions. With only the radiative loss of a perfect absorber with that gap, a film's efficiency would be 1.1%."]}, "run_times": {"this_property": ["HSE06 single point with band energies (6 atoms, 75 k-points, bands at 5 k-points): 16 s on 16 vCPUs (Intel Xeon).", "r²SCAN+rVV10 single point with independent-particle optics (6 atoms, 96 k-points, 48-point k-mesh for the optics, 60 bands, k·p interpolation between the k-points): 32 s on 4 vCPUs (Intel Xeon).", "r²SCAN+rVV10 single point with independent-particle optics (6 atoms, 96 k-points, 1 k-point for the optics, 15 empty bands): 19 s on 4 vCPUs (Intel Xeon).", "Together these used 7.7 vCPU-minutes."]}}